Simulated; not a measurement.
{"material": "amorphous In₅₄Sn₄₆ oxide", "family": "amorphous oxide semiconductors", "design": {"base": "Sn", "second": "In", "second_percent": 54, "third": null, "third_percent": 0, "fourth": null, "fourth_percent": 0}, "nominal_atomic_percent": {"In": 19.78, "O": 63.37, "Sn": 16.85}, "method": "One cell of this glass, which learned potentials quenched from the melt and DFT then relaxed. One cell's values scatter about the glass's. Springs kept the hot anions from pairing. So fast a quench leaves more disorder than a real glass has, and the composition may really crystallise or unmix. VASP then calculated the cells in r²SCAN+rVV10 at one k-point, without spin. A cell counts as relaxed if no force is over 0.15 eV/Å. A learned potential proposes how the ions follow a strain or a field, and directions in which it slides are pinned. That can leave one cell's modulus a fifth too high. The moduli are Voigt's averages, an upper bound. Neighbours are counted within 1.32 times the cation's usual distance to its three nearest anions, and their means are over the cations. The mean bond length averages each kind of bond's median. The formation energy is from the elements' crystals and molecules, whose runs had their own cutoff and k-meshes, with no correction. The electrons' responses are plain r²SCAN's. The spectrum is of independent electrons on a finer mesh, with the empty bands raised by HSE06's shift. Tauc's line is fitted where α is 30,000 to 200,000 per cm, and no gap is given where it ends well below the cells' lowest transitions. The index is at 633 nm, from ε∞ in a finite field, with that spectrum's dispersion.", "check_against_measurements": {"summary": "Against measurements on dense films and bulk glasses of oxides and oxynitrides, this method's mean error, and its root-mean-square error in a change, were: density 1% low and 5% (45 cases); Young's modulus 18% low and 21% (29 cases); index 1% high and 3% (34 cases); dielectric constant κ 3% low and 37% (76 cases); Tauc gap 13% low and 23% (31 cases, and 1 with no value). Over amorphous materials of all sorts, they were 1% high and 2% for 50 bond lengths, and 1% high and 13% for 53 coordination numbers. No formation energy or thermal conductivity was compared.", "properties": {"density": {"bar": "met", "least_change_taken_as_resolved": "12%"}, "Young's modulus": {"bar": "missed, with an error in a change of 21% (23% among films), against a bar of 11% and 64% for predicting no change", "least_change_taken_as_resolved": "26%"}, "refractive index": {"bar": "missed, with an error in a change of 4.1% among films, against a bar of 3.5% and 19% for predicting no change", "least_change_taken_as_resolved": "7%"}, "dielectric constant κ": {"bar": "missed, with an error in a change of 37% (45% among films), against a bar of 15% and 90% for predicting no change", "least_change_taken_as_resolved": "57%"}, "mean bond length": {"bar": "missed, with an error in a change of 2.7% among films, against a bar of 2% and 22% for predicting no change", "least_change_taken_as_resolved": "4%"}, "mean coordination number": {"bar": "missed, with an error in a change of 13% (15% among films), against a bar of 10% and 69% for predicting no change", "least_change_taken_as_resolved": "17%"}}}, "atoms_in_the_cell": {"In": 20, "O": 64, "Sn": 17}, "density_g_per_cm3": 6.571, "youngs_modulus_gpa": 108.49, "mean_coordination": 5.649, "mean_bond_length_angstrom": 2.106, "formation_energy_ev_per_atom": -1.77, "static_dielectric_constant": 15.161, "bulk_modulus_gpa": 112.243, "shear_modulus_gpa": 40.514, "hse06_gap_between_levels_at_gamma_ev": 2.381, "failures": [], "structure_from_the_learned_potential": {"cubic_cell_side_angstrom": 11.069, "positions_angstrom": {"In": [[1.277, 7.212, 3.969], [5.007, 0.668, 7.493], [10.818, 6.34, 9.52], [5.636, 11.014, 11.015], [2.716, 7.39, 0.807], [1.404, 0.931, 7.136], [5.715, 5.68, 0.532], [4.288, 9.232, 5.256], [6.823, 6.26, 4.692], [7.941, 8.398, 10.269], [1.503, 2.874, 9.743], [1.498, 8.163, 7.175], [0.015, 9.03, 0.714], [2.663, 10.267, 9.566], [6.605, 8.903, 2.401], [7.701, 2.838, 2.175], [3.456, 4.708, 3.589], [8.626, 6.218, 1.588], [7.295, 5.371, 8.216], [7.827, 0.438, 4.727]], "O": [[8.65, 2.24, 0.387], [7.984, 4.222, 3.907], [3.432, 3.501, 10.481], [4.239, 6.801, 10.63], [8.091, 9.527, 8.361], [7.544, 10.01, 0.536], [8.743, 9.801, 5.698], [8.041, 7.261, 6.164], [7.936, 1.995, 6.128], [1.247, 2.506, 0.849], [5.387, 4.794, 4.294], [2.733, 8.36, 2.67], [9.317, 5.767, 8.162], [8.199, 10.113, 3.175], [7.195, 0.704, 9.783], [10.826, 8.306, 2.652], [0.343, 2.819, 7.995], [1.772, 0.39, 3.197], [3.703, 0.758, 0.783], [0.952, 7.395, 10.852], [5.269, 8.341, 6.987], [7.373, 4.618, 1.148], [10.409, 0.554, 6.638], [1.059, 10.1, 8.068], [9.568, 2.001, 3.286], [3.57, 2.632, 3.125], [2.893, 8.263, 8.722], [5.972, 2.169, 0.696], [1.931, 5.843, 2.231], [4.256, 10.78, 3.768], [8.299, 3.379, 8.632], [0.549, 4.638, 10.485], [10.52, 0.073, 1.199], [7.062, 4.788, 6.294], [10.916, 8.216, 5.361], [0.76, 6.005, 7.322], [0.748, 3.361, 3.213], [6.173, 10.652, 6.058], [3.286, 11.063, 6.299], [9.789, 0.897, 9.077], [9.863, 9.645, 10.205], [10.383, 3.592, 5.962], [2.568, 8.111, 5.445], [1.904, 2.315, 5.637], [2.452, 1.17, 8.958], [6.865, 7.374, 0.966], [6.129, 4.49, 9.852], [10.4, 5.88, 4.65], [2.09, 9.679, 0.428], [5.479, 2.357, 8.6], [4.746, 10.375, 9.189], [2.582, 3.909, 8.004], [6.674, 7.243, 9.097], [2.095, 5.279, 4.996], [4.851, 2.213, 5.842], [6.634, 1.836, 3.665], [4.922, 9.547, 1.315], [10.013, 4.786, 2.079], [10.522, 8.104, 7.961], [8.208, 7.291, 3.349], [5.858, 8.175, 4.28], [4.307, 4.638, 1.646], [4.844, 5.666, 7.842], [9.385, 7.06, 10.94]], "Sn": [[3.169, 10.3, 2.1], [0.287, 1.473, 2.401], [7.098, 2.672, 10.053], [0.756, 4.439, 1.39], [4.06, 2.684, 1.146], [7.149, 8.993, 6.714], [8.973, 0.328, 10.884], [9.992, 3.983, 4.038], [9.995, 6.65, 6.496], [9.513, 2.286, 7.43], [10.046, 10.136, 8.102], [1.289, 4.147, 6.494], [3.398, 1.333, 4.657], [4.365, 3.988, 8.762], [9.441, 8.753, 4.051], [4.692, 7.455, 8.717], [6.492, 3.241, 5.176]]}}, "structure_relaxed_by_dft": {"cubic_cell_side_angstrom": 11.05, "positions_angstrom": {"In": [[1.3, 7.203, 3.964], [5.014, 0.662, 7.488], [10.804, 6.319, 9.492], [5.616, 11.002, 10.992], [2.705, 7.371, 0.806], [1.401, 0.93, 7.116], [5.678, 5.672, 0.537], [4.289, 9.223, 5.236], [6.798, 6.248, 4.693], [7.914, 8.38, 10.263], [1.522, 2.86, 9.716], [1.5, 8.155, 7.159], [0.042, 9.055, 0.723], [2.662, 10.25, 9.55], [6.596, 8.907, 2.396], [7.648, 2.825, 2.19], [3.449, 4.681, 3.581], [8.602, 6.189, 1.578], [7.329, 5.378, 8.224], [7.898, 0.466, 4.732]], "O": [[8.616, 2.232, 0.415], [7.975, 4.214, 3.931], [3.438, 3.51, 10.427], [4.24, 6.833, 10.616], [8.068, 9.522, 8.355], [7.527, 10.009, 0.555], [8.756, 9.772, 5.699], [8.029, 7.24, 6.167], [7.922, 2.012, 6.149], [1.33, 2.511, 0.864], [5.391, 4.771, 4.24], [2.73, 8.35, 2.672], [9.351, 5.681, 8.098], [8.207, 10.102, 3.176], [7.18, 0.711, 9.761], [10.812, 8.309, 2.644], [0.347, 2.808, 7.992], [1.768, 0.372, 3.199], [3.674, 0.744, 0.757], [0.904, 7.355, 10.889], [5.256, 8.348, 6.965], [7.319, 4.599, 1.176], [10.369, 0.564, 6.623], [1.042, 10.088, 8.055], [9.565, 1.961, 3.325], [3.578, 2.611, 3.118], [2.864, 8.252, 8.724], [5.925, 2.174, 0.702], [1.904, 5.851, 2.235], [4.265, 10.768, 3.751], [8.294, 3.376, 8.653], [0.557, 4.615, 10.455], [10.532, 0.113, 1.173], [6.955, 4.794, 6.325], [10.917, 8.203, 5.351], [0.792, 6.002, 7.303], [0.757, 3.364, 3.205], [6.191, 10.657, 6.043], [3.285, 11.036, 6.291], [9.791, 0.888, 9.078], [9.832, 9.604, 10.203], [10.362, 3.603, 5.961], [2.577, 8.109, 5.437], [1.88, 2.303, 5.595], [2.475, 1.16, 8.93], [6.846, 7.362, 0.977], [6.119, 4.51, 9.825], [10.406, 5.869, 4.623], [2.092, 9.657, 0.422], [5.474, 2.355, 8.593], [4.753, 10.316, 9.169], [2.6, 3.832, 7.937], [6.662, 7.247, 9.056], [2.109, 5.278, 4.986], [4.828, 2.227, 5.851], [6.628, 1.814, 3.688], [4.912, 9.529, 1.305], [9.988, 4.753, 2.06], [10.49, 8.08, 7.949], [8.203, 7.266, 3.351], [5.842, 8.154, 4.256], [4.233, 4.643, 1.618], [4.733, 5.707, 7.821], [9.283, 6.927, 10.832]], "Sn": [[3.17, 10.278, 2.096], [0.309, 1.481, 2.406], [7.069, 2.681, 10.055], [0.763, 4.448, 1.378], [3.994, 2.676, 1.122], [7.14, 8.987, 6.702], [8.951, 0.329, 10.868], [9.978, 3.97, 4.031], [9.993, 6.631, 6.466], [9.501, 2.296, 7.443], [10.02, 10.112, 8.085], [1.295, 4.143, 6.468], [3.403, 1.329, 4.658], [4.37, 4.0, 8.71], [9.43, 8.724, 4.042], [4.68, 7.482, 8.702], [6.475, 3.235, 5.186]]}}, "run_times": ["melt and quench on the learned potential PET-MAD-S 1.6, 6 runs (101 atoms): 7,774 to 11,897 s each on 4 vCPUs (Intel Xeon).", "r²SCAN+rVV10 relaxation in VASP, 6 runs (101 atoms): 590 to 2,194 s each on 16 vCPUs (Intel Xeon).", "r²SCAN response to a field in VASP, 4 runs (101 atoms): 1,513 to 2,432 s each on 16 vCPUs (AMD EPYC, Intel Xeon).", "r²SCAN+rVV10 force constants in VASP, 4 runs (101 atoms): 945 to 1,874 s each on 16 vCPUs (AMD EPYC, Intel Xeon).", "r²SCAN+rVV10 elastic constants in VASP, 6 runs (101 atoms): 1,116 to 2,085 s each on 16 vCPUs (AMD EPYC, Intel Xeon).", "HSE06 levels in VASP, 4 runs (101 atoms): 258 to 405 s each on 16 vCPUs (AMD EPYC, Intel Xeon).", "r²SCAN optical spectrum in VASP, 4 runs (101 atoms): 1,442 to 2,340 s each on 16 vCPUs (AMD EPYC, Intel Xeon)."]}